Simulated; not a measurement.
{"formula": "K3Mg2AsO6", "space_group": "C2/m", "property": "relaxed structure and formation energy", "method": {"name": "r²SCAN", "program": "dft", "known_error": "On oxides and halides in our tests, it missed measured formation enthalpies by 0.07 eV per atom and volumes by 1% on average. Its competing phases and elements may have used any of our builds. Put on one zero, their energies agreed within 0.13 meV per atom in nine of ten, but about one magnetic run in fifty ended in another state."}, "notes": ["The hull is built from a list of measured and predicted phases of these elements, in the same method. Most of those were relaxed by a learned potential and then loosely by DFT, which in a few left the potential's cell as it was.", "A label such as K1 counts that element's sites, in the structure's order.", "The formation energy is relative to bcc K, hcp Mg, black As (not its usual form) and O₂ molecules.", "Our list of phases has no other structure of this formula, so none was compared.", "The gap in r²SCAN is typically 20 to 30% too narrow, by our tests."], "structure": {"cell": {"a": 5.311, "b": 9.202, "c": 6.256, "beta": 106.4}, "sites": [["K", "2a", 0, 0, 0], ["K", "4g", 0, 0.3266, 0], ["As", "2d", 0, 0.5, 0.5], ["Mg", "4h", 0, 0.1664, 0.5], ["O", "4i", 0.2601, 0, 0.6733], ["O", "8j", 0.2065, 0.351, 0.6702]], "relaxed_in": "r²SCAN", "before_relaxation": {"source": "a guess, made by putting other elements into a known structure and scaling its cell", "space_group": "C2/m", "cell": {"a": 5.534, "b": 9.589, "c": 5.837, "beta": 108.37}, "sites": [["K", "2a", 0, 0, 0], ["K", "4g", 0, 0.3284, 0], ["As", "2d", 0, 0.5, 0.5], ["Mg", "4h", 0, 0.1665, 0.5], ["O", "4i", 0.2388, 0, 0.708], ["O", "8j", 0.2346, 0.3346, 0.7078]]}}, "values": {"formation_energy_eV_per_atom": -2.028, "energy_above_hull_meV_per_atom": 217, "cohesive_energy_eV_per_atom": 4.18, "band_gap_eV": 3.79, "gap_is_direct": false, "least_direct_gap_eV": 4.05, "density_g_per_cm3": 3.81, "volume_Å3_per_atom": 12.22, "magnetic_order": "none", "dimensions_of_bonding": 3, "is_polar": false, "nearest_neighbours_Å": {"As–O": 1.89, "Mg–O": 2.13, "K–O": 2.6}, "neighbours": {"K1": "6 O (4 at 2.60 and 2 at 2.77 Å)", "K2": "6 O (2 at 2.61, 2 at 2.62 and 2 at 2.75 Å)", "As": "6 O at 1.89 Å [AsO₆ octahedron, angles 87 to 93°]", "Mg": "6 O (2 at 2.13 and 4 at 2.14 Å) [MgO₆ octahedron, angles 75 to 99°]", "O1": "1 As at 1.89 Å, 2 Mg at 2.14 Å and 3 K (2 at 2.62 and 1 at 2.77 Å)", "O2": "1 As at 1.89 Å, 2 Mg at 2.13 and 2.14 Å and 3 K (1 at 2.60, 1 at 2.61 and 1 at 2.75 Å)"}, "shortest_distances_of_other_pairs_Å": {"K–K": 3.01, "Mg–Mg": 3.06, "K–Mg": 3.46}, "lowest_mixture_of_other_formulas": [{"formula": "K3AsO4", "space_group": "Pnma", "share_of_atoms": 0.667, "formation_energy_eV_per_atom": -1.88, "structure_is_by_analogy": true}, {"formula": "MgO", "space_group": "Fm-3m", "share_of_atoms": 0.333, "formation_energy_eV_per_atom": -2.973, "structure_is_from": "the Materials Project"}], "energy_above_that_mixture_meV_per_atom": 217}, "notes_on_the_results": {"notes": ["DFT reaches this structure both by itself and after a learned potential has taken the relaxation's first steps. No distortion of lower symmetry was looked for, except any that an order of spins or orbitals brings, so the crystal may be unstable against one.", "Through its 6 O, As shares edges with 6 Mg. Through its 6 O, Mg shares edges with 3 As and 3 Mg. That count leaves out K.", "No moments survive from a start with parallel spins.", "The band gap is indirect, from the zone-boundary point k = (0, 1, 0.5) to Γ. The least direct gap lies at Γ. Here k is in the reciprocal axes of the conventional cell."]}, "run_times": {"relaxation_and_ground_state": ["The learned potential PET-MAD, first guess at the structure, which DFT may not use (12 atoms): 13 s on 4 vCPUs (AMD EPYC).", "r²SCAN single point, 3 runs (12 atoms): from 10 s (4×4×4 k-mesh, spin-polarised) to 21 s (240 k-points) on 4 vCPUs, summing to 44 s.", "r²SCAN relaxation (12 atoms, 80 k-points, 4 steps): 4 s on 16 vCPUs (AMD EPYC).", "r²SCAN relaxation, 2 runs (12 atoms): 9 s (36 k-points, 6 steps) and 14 s (45 k-points, 2 steps) on 4 vCPUs.", "r²SCAN single point with band energies (12 atoms, 80 k-points, bands at 115 k-points): 6 s on 16 vCPUs (Intel Xeon).", "r²SCAN single point with band energies (12 atoms, 80 k-points, bands at 10 k-points): 10 s on 4 vCPUs (Intel Xeon).", "Together these used 8.7 vCPU-minutes."]}}